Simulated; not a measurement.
{"formula": "Zn2InGaO5", "space_group": "Cm", "property": "relaxed structure and formation energy", "method": {"name": "r²SCAN", "program": "dft", "known_error": "On oxides and halides in our tests, it missed measured formation enthalpies by 0.07 eV per atom and volumes by 1% on average. Its competing phases and elements may have used any of our builds. Put on one zero, their energies agreed within 0.13 meV per atom in nine of ten, but about one magnetic run in fifty ended in another state."}, "notes": ["A learned potential took the relaxation's first steps, and DFT finished it. No distortion of lower symmetry was looked for, except any that an order of spins or orbitals brings, so the crystal may be unstable against one.", "The hull is built from a list of measured and predicted phases of these elements, in the same method. Most of those were relaxed by a learned potential and then loosely by DFT, which in a few left the potential's cell as it was.", "A label such as Zn1 counts that element's sites, in the structure's order.", "The formation energy is relative to hcp Zn, tetragonal In, α-Ga and O₂ molecules.", "The gap of an oxide of Zn, Cd, In or tetravalent Sn in r²SCAN is often half the real one."], "structure": {"cell": {"a": 17.254, "b": 3.294, "c": 23.09, "beta": 104.48}, "sites": [["Zn", "2a", 0, 0, 0], ["Zn", "2a", 0.0101, 0, 0.3823], ["Zn", "2a", 0.0729, 0, 0.8836], ["Zn", "2a", 0.0871, 0, 0.6122], ["Zn", "2a", 0.151, 0, 0.1157], ["Zn", "2a", 0.3331, 0, 0.0012], ["Zn", "2a", 0.3508, 0, 0.3904], ["Zn", "2a", 0.4236, 0, 0.6093], ["Zn", "2a", 0.4978, 0, 0.4991], ["Zn", "2a", 0.7397, 0, 0.8906], ["Zn", "2a", 0.8137, 0, 0.1154], ["Zn", "2a", 0.8308, 0, 0.4989], ["In", "2a", 0.0774, 0, 0.243], ["In", "2a", 0.2459, 0, 0.7528], ["In", "2a", 0.4133, 0, 0.2495], ["In", "2a", 0.581, 0, 0.7479], ["In", "2a", 0.7502, 0, 0.2532], ["In", "2a", 0.9158, 0, 0.7458], ["Ga", "2a", 0.1634, 0, 0.4987], ["Ga", "2a", 0.4022, 0, 0.8805], ["Ga", "2a", 0.4778, 0, 0.1082], ["Ga", "2a", 0.6657, 0, 0.9994], ["Ga", "2a", 0.6806, 0, 0.3809], ["Ga", "2a", 0.7607, 0, 0.617], ["O", "2a", 0.0308, 0, 0.1027], ["O", "2a", 0.0404, 0, 0.7958], ["O", "2a", 0.0614, 0, 0.5027], ["O", "2a", 0.1118, 0, 0.9985], ["O", "2a", 0.1232, 0, 0.7021], ["O", "2a", 0.1395, 0, 0.4047], ["O", "2a", 0.1781, 0, 0.2043], ["O", "2a", 0.2048, 0, 0.596], ["O", "2a", 0.3087, 0, 0.9034], ["O", "2a", 0.3203, 0, 0.2995], ["O", "2a", 0.3666, 0, 0.0969], ["O", "2a", 0.3754, 0, 0.7968], ["O", "2a", 0.3847, 0, 0.4969], ["O", "2a", 0.4499, 0, 0.0126], ["O", "2a", 0.4531, 0, 0.7006], ["O", "2a", 0.4679, 0, 0.404], ["O", "2a", 0.5065, 0, 0.196], ["O", "2a", 0.5288, 0, 0.595], ["O", "2a", 0.6321, 0, 0.9082], ["O", "2a", 0.6479, 0, 0.2978], ["O", "2a", 0.6952, 0, 0.0893], ["O", "2a", 0.7089, 0, 0.7996], ["O", "2a", 0.7139, 0, 0.5009], ["O", "2a", 0.7707, 0, 0.9937], ["O", "2a", 0.7859, 0, 0.7012], ["O", "2a", 0.7894, 0, 0.4016], ["O", "2a", 0.8417, 0, 0.2033], ["O", "2a", 0.8563, 0, 0.5968], ["O", "2a", 0.9586, 0, 0.9008], ["O", "2a", 0.9883, 0, 0.2938]], "relaxed_in": "r²SCAN", "before_relaxation": {"source": "a calculated one from the Open Quantum Materials Database", "space_group": "Cm", "cell": {"a": 17.333, "b": 3.313, "c": 23.137, "beta": 104.52}, "sites": [["Zn", "2a", 0, 0, 0], ["Zn", "2a", 0.0107, 0, 0.3821], ["Zn", "2a", 0.0727, 0, 0.8839], ["Zn", "2a", 0.0874, 0, 0.6115], ["Zn", "2a", 0.1511, 0, 0.116], ["Zn", "2a", 0.3328, 0, 0.0013], ["Zn", "2a", 0.3514, 0, 0.3915], ["Zn", "2a", 0.4239, 0, 0.6105], ["Zn", "2a", 0.4982, 0, 0.4993], ["Zn", "2a", 0.7395, 0, 0.8906], ["Zn", "2a", 0.8137, 0, 0.1156], ["Zn", "2a", 0.831, 0, 0.4991], ["In", "2a", 0.0774, 0, 0.2429], ["In", "2a", 0.246, 0, 0.7526], ["In", "2a", 0.4133, 0, 0.2497], ["In", "2a", 0.5813, 0, 0.7479], ["In", "2a", 0.7505, 0, 0.2541], ["In", "2a", 0.916, 0, 0.7465], ["Ga", "2a", 0.1635, 0, 0.499], ["Ga", "2a", 0.4022, 0, 0.8811], ["Ga", "2a", 0.4777, 0, 0.1082], ["Ga", "2a", 0.6657, 0, 0.9995], ["Ga", "2a", 0.6806, 0, 0.3812], ["Ga", "2a", 0.7611, 0, 0.6167], ["O", "2a", 0.031, 0, 0.1029], ["O", "2a", 0.0407, 0, 0.7958], ["O", "2a", 0.0622, 0, 0.5048], ["O", "2a", 0.1119, 0, 0.9986], ["O", "2a", 0.1231, 0, 0.7018], ["O", "2a", 0.1391, 0, 0.4053], ["O", "2a", 0.1786, 0, 0.2049], ["O", "2a", 0.2052, 0, 0.5963], ["O", "2a", 0.3086, 0, 0.9037], ["O", "2a", 0.3209, 0, 0.3003], ["O", "2a", 0.3662, 0, 0.0969], ["O", "2a", 0.3755, 0, 0.7972], ["O", "2a", 0.3842, 0, 0.4946], ["O", "2a", 0.4498, 0, 0.0128], ["O", "2a", 0.453, 0, 0.701], ["O", "2a", 0.4694, 0, 0.4048], ["O", "2a", 0.5063, 0, 0.196], ["O", "2a", 0.5281, 0, 0.5949], ["O", "2a", 0.6319, 0, 0.9083], ["O", "2a", 0.6476, 0, 0.298], ["O", "2a", 0.6951, 0, 0.0893], ["O", "2a", 0.709, 0, 0.7996], ["O", "2a", 0.7143, 0, 0.5016], ["O", "2a", 0.7705, 0, 0.9934], ["O", "2a", 0.7864, 0, 0.7013], ["O", "2a", 0.789, 0, 0.4015], ["O", "2a", 0.8416, 0, 0.2037], ["O", "2a", 0.8568, 0, 0.5964], ["O", "2a", 0.9588, 0, 0.9013], ["O", "2a", 0.9883, 0, 0.2937]]}}, "values": {"formation_energy_eV_per_atom": -1.813, "energy_above_hull_meV_per_atom": 29, "cohesive_energy_eV_per_atom": 4.3, "band_gap_eV": 1.16, "gap_is_direct": false, "least_direct_gap_eV": 1.21, "density_g_per_cm3": 6.2, "volume_Å3_per_atom": 11.76, "magnetic_order": "none", "dimensions_of_bonding": 3, "is_polar": true, "nearest_neighbours_Å": {"Ga–O": 1.79, "Zn–O": 1.9, "In–O": 2.13}, "neighbours": {"Zn1": "5 O (3 at 1.92 to 1.94 and 2 at 2.22 to 2.30 Å) [distorted ZnO₅ trigonal bipyramid]", "Zn2, Zn5 and Zn11": "5 O (4 at 1.92 to 2.16 and 1 at 2.62 to 2.72 Å)", "Zn3, Zn4 and Zn8": "5 O (4 at 1.92 to 2.15 and 1 at 2.45 to 2.57 Å) [distorted ZnO₅ trigonal bipyramid]", "Zn6, Zn9 and Zn12": "5 O at 1.90 to 2.19 Å [ZnO₅ trigonal bipyramid]", "Zn7 and Zn10": "5 O (4 at 1.96 to 2.03 and 1 at 2.31 to 2.38 Å) [ZnO₅ trigonal bipyramid]", "In1, In2, In3, In4, In5 and In6": "6 O at 2.13 to 2.26 Å [InO₆ octahedron, angles 80 to 102°]", "Ga1": "5 O (3 at 1.79 to 1.86 and 2 at 2.10 to 2.18 Å)", "Ga2": "4 O (1 at 1.82, 1 at 1.87 and 2 at 1.91 Å) [GaO₄ tetrahedron, angles 103 to 119°]", "Ga3 and Ga4": "5 O at 1.85 to 2.14 Å [GaO₅ trigonal bipyramid]", "Ga5 and Ga6": "5 O (4 at 1.82 to 1.93 and 1 at 2.60 to 2.69 Å) [GaO₄ tetrahedron, angles 104 to 119°]", "O1": "2 Ga at 1.90 Å and 2 Zn at 2.02 and 2.30 Å", "O2, O5, O7, O10, O15, O22, O27 and O30": "1 Zn at 1.96 to 2.04 Å and 3 In at 2.13 to 2.23 Å", "O3": "1 Ga at 1.79 Å and 4 Zn (2 at 1.97, 1 at 2.45 and 1 at 2.70 Å)", "O4": "2 Ga at 1.89 Å and 3 Zn (1 at 1.94, 1 at 2.57 and 1 at 2.62 Å)", "O6": "3 Ga (2 at 1.93 and 1 at 2.10 Å) and 1 Zn at 2.16 Å", "O8": "3 Ga (2 at 1.91 and 1 at 2.18 Å, the nearest two 119° apart) and 1 Zn at 2.15 Å", "O9, O11, O26 and O28": "1 Ga at 1.82 to 1.87 Å and 3 Zn at 1.98 to 2.19 Å", "O12, O17, O20 and O25": "1 Ga at 1.86 to 1.96 Å and 3 In at 2.17 to 2.26 Å", "O13": "5 Zn (3 at 1.90 to 1.94 and 2 at 2.38 to 2.51 Å)", "O14": "3 Zn (2 at 1.92 and 1 at 1.97 Å) and 1 Ga at 2.14 Å", "O16 and O18": "4 Zn at 1.92 to 2.14 Å", "O19 and O21": "3 Zn at 1.95 to 2.00 Å and 1 Ga at 2.01 to 2.04 Å", "O23": "4 Ga (2 at 1.86, 1 at 2.60 and 1 at 2.69 Å) and 1 Zn at 2.03 Å", "O24": "1 Ga at 1.85 Å and 4 Zn (2 at 1.95, 1 at 2.31 and 1 at 2.72 Å)", "O29": "2 Ga at 1.91 Å (119° apart) and 2 Zn at 2.11 and 2.22 Å"}, "shortest_distances_of_other_pairs_Å": {"Zn–Ga": 3.04, "Zn–Zn": 3.09, "Ga–Ga": 3.26, "In–In": 3.26, "In–Ga": 3.45, "Zn–In": 3.48}, "lowest_mixture_of_other_formulas": [{"formula": "ZnGa2O4", "space_group": "Fd-3m", "share_of_atoms": 0.389, "formation_energy_eV_per_atom": -2.012, "structure_is_from": "the Materials Project"}, {"formula": "ZnO", "space_group": "P6_3mc", "share_of_atoms": 0.333, "formation_energy_eV_per_atom": -1.636, "structure_is_from": "the Materials Project"}, {"formula": "In2O3", "space_group": "Ia-3", "share_of_atoms": 0.278, "formation_energy_eV_per_atom": -1.851, "structure_is_from": "the Materials Project"}], "energy_above_that_mixture_meV_per_atom": 29}, "measured": ["Measured on Zn2InGaO5 (P63/mmc): band gap 3.16 eV (powder, diffuse reflectance).", "Measured on Zn2InGaO5 (P63/mmc): band gap 3.23 eV (powder, optical gap)."], "notes_on_the_results": {"notes": ["Through its 5 O, each Zn shares edges with 1 to 6 Zn and 0 to 2 Ga, and corners with 4 to 5 Zn (Zn–O–Zn 110 to 180°), 0 to 3 In and 2 to 4 Ga. Through its 6 O, each In shares edges with 6 In, and corners with 2 to 6 Zn and 0 to 4 Ga. Through its 4 to 5 O, each Ga shares edges with 0 to 6 Zn and 0 to 4 Ga, and corners with 4 to 7 Zn, 0 to 3 In and 2 to 3 Ga (Ga–O–Ga 117 to 174°).", "Another structure of this formula, one from the Materials Project in space group P6_3/mmc, lies 14 meV per atom below the crystal. That structure has a formation energy of −1.827 eV per atom and 11.7 Å³ per atom, and is listed with 18 atoms in its primitive cell. On its own mesh of k-points, that structure's gap is 1.8 eV in r²SCAN.", "No moments survive from a start with parallel spins.", "The band gap is indirect, from a point near k = (0, 0.2, 0) to Γ. The least direct gap lies at Γ. Here k is in the reciprocal axes of the conventional cell."]}, "run_times": {"relaxation_and_ground_state": ["The learned potential PET-MAD, first guess at the structure, which DFT may not use (54 atoms): 21 s on 4 vCPUs (AMD EPYC).", "r²SCAN single point, 2 runs (54 atoms): 32 s (20 k-points, spin-polarised) and 35 s (80 k-points) on 16 vCPUs (AMD EPYC).", "r²SCAN relaxation (54 atoms, 20 k-points, 7 steps): 36 s on 16 vCPUs (AMD EPYC).", "r²SCAN single point with band energies, 2 runs (54 atoms, 20 k-points): 24 s (bands at 13 k-points) and 56 s (bands at 63 k-points) on 16 vCPUs (AMD EPYC).", "Together these used 50 vCPU-minutes."]}}